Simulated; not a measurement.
{"formula": "Tl3SeF", "space_group": "P2_1/m", "property": "effective masses", "method": {"name": "r²SCAN+rVV10 without spin–orbit coupling or phonons, as the bare bands' conductivity masses, averaged over each edge's carriers at 300 K", "program": "The DFT code and BoltzTraP2 26.3.1", "known_error": "In our tests against HSE06 with spin–orbit coupling, r²SCAN's mean masses were 8% off for the electrons of 12 semiconductors and 13% off for the holes of nine, which were mostly too light."}, "notes": ["A carrier's mass is the harmonic mean over directions.", "The distance to the next band is the least at one k-point, among the states within 0.1 eV of the edge.", "Spin–orbit coupling on its heavy atoms can change the masses markedly.", "Coordinates of k are in the reciprocal axes of the conventional cell.", "The remaining notes are on the crystal's structure and ground state.", "With spin–orbit coupling a gap in r²SCAN+rVV10 is usually too narrow, so it needn't be nearer the real one than the gap without."], "caution": "The crystal's structure or ground state is in some doubt; see the notes after the results.", "values": {"electron_mass_mₑ": 0.26, "electron_masses_by_direction_mₑ": {"at 2° from a": 0.18, "along b": 0.25, "at 2° from the normal to the ab plane": 0.53}, "electron_density_of_states_mass_mₑ": 0.45, "effective_density_of_conduction_states_at_300_K_per_cm3": 7.5e+18, "conduction_bottom_at": "near k = (0.49, 0.4, 0.02)", "distance_to_the_next_conduction_band_eV": 0.43, "hole_mass_mₑ": 0.4, "hole_masses_by_direction_mₑ": {"at 19° from a": 0.26, "along b": 0.47, "at 19° from the normal to the ab plane": 0.69}, "hole_density_of_states_mass_mₑ": 0.42, "effective_density_of_valence_states_at_300_K_per_cm3": 6.8e+18, "valence_top_at": "zone-boundary point k = (0, 0, 0.5)", "distance_to_the_next_valence_band_eV": 0.7}, "structure": {"cell": {"a": 7.741, "b": 4.213, "c": 8.44, "beta": 96.03}, "sites": [["Tl", "2e", 0.0295, 0.25, 0.2078], ["Tl", "2e", 0.6131, 0.25, 0.8448], ["Tl", "2e", 0.714, 0.25, 0.4587], ["Se", "2e", 0.2357, 0.25, 0.8977], ["F", "2e", 0.4049, 0.25, 0.4051]], "relaxed_in": "r²SCAN+rVV10", "starting_structure": "a calculated one from the Alexandria database"}, "ground_state": {"method": "r²SCAN+rVV10", "program": "dft", "energy_above_hull_meV_per_atom": 52, "magnetic_order": "none"}, "notes_on_the_results": {"notes": ["The remaining notes are on the crystal's structure and ground state.", "The crystal's strongest bonds, judged by their lengths, formed layers before its relaxation, and now form a three-dimensional network.", "In r²SCAN+rVV10, a gap as narrow as this crystal's is often half the real one, or less."]}, "run_times": {"this_property": ["r²SCAN+rVV10 single point with band energies, 6 runs (10 atoms, 80 k-points): from 9 s (bands at 59 k-points) to 29 s (bands at 320 k-points) on 16 vCPUs (Intel Xeon), summing to 1.7 min.", "r²SCAN+rVV10 single point with band energies (10 atoms, 80 k-points, bands at 1 k-point): 20 s on 4 vCPUs (Intel Xeon).", "BoltzTraP2, band interpolation and Boltzmann transport (10 atoms, 4 bands, 669 irreducible k-points): 28 s on 4 vCPUs (AMD EPYC).", "Together these used 31 vCPU-minutes."]}}